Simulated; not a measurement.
{"formula": "Cs2PbCrCl6", "space_group": "I4/m", "property": "band gap", "method": {"name": "HSE06, without phonons or spin–orbit coupling, but for the values that name the coupling", "program": "dft", "known_error": "In our tests on 44 magnetic insulators of 3d metals, HSE06 missed the measured gap, mostly an edge of absorption, by 0.7 eV on average, and was usually too wide."}, "notes": ["Whether the gap is direct is judged in the zone of the magnetic cell, which is twice as large as the crystal's primitive cell and folds its bands.", "Excitations within a partly filled d shell can absorb light far below this gap.", "That is with the moments along c, and is only an estimate, since a magnet's band edges may be other states in the two methods.", "The remaining notes are on the crystal's structure and ground state.", "r²SCAN+U+rVV10 can choose the wrong magnetic order, or give one to a crystal that really has none."], "structure": {"cell": {"a": 7.364, "c": 11.11}, "sites": [["Cs", "4d", 0, 0.5, 0.25], ["Pb", "2a", 0, 0, 0], ["Cr", "2b", 0, 0, 0.5], ["Cl", "4e", 0, 0, 0.2543], ["Cl", "8h", 0.2377, 0.304, 0]], "relaxed_in": "r²SCAN+U+rVV10 (U = 1 eV on Cr)", "starting_structure": "a calculated one from the Open Quantum Materials Database"}, "values": {"band_gap_eV": 2.59, "gap_type": "indirect, but nearly direct", "least_direct_gap_eV": 2.62, "band_gap_with_spin_orbit_eV": 2.5, "sizes_of_the_largest_moments_within_atomic_spheres_μB": {"Cr": 3.46}}, "ground_state": {"method": "r²SCAN+U+rVV10", "program": "dft", "energy_above_hull_meV_per_atom": 20, "band_gap_eV": 1.19, "band_gap_with_spin_orbit_eV": 1.1, "magnetic_order": "antiferromagnetic"}, "notes_on_the_results": {"notes": ["The gap with spin–orbit coupling is HSE06's, less the 0.09 eV that the coupling takes from the gap in r²SCAN+U+rVV10 on this structure.", "The remaining notes are on the crystal's structure and ground state.", "The spins lie 7.4 Å or more apart and hardly couple, so they would be paramagnetic at all but the lowest temperatures."]}, "run_times": {"this_property": ["HSE06 single point with band energies (20 atoms, 18 k-points, bands at 8 k-points, spin-polarised): 48 s on 32 vCPUs (Intel Xeon)."]}}